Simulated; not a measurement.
{"formula": "Ba8RhAs3I4", "space_group": "R-3m", "property": "Bader charges", "method": {"name": "r²SCAN+rVV10, with Bader's analysis of the density", "program": "our DFT code", "known_error": "In our tests on over 100 crystals, our DFT code's and VASP's mean charges of an element differed by 0.01 e in the median, and by about 0.3 e at most, in perchlorates, where our DFT code's match a calculation with all the electrons."}, "notes": ["Sites are numbered by element in the order of the structure's list, and are given only where an element's atoms differ by 0.05 e or more.", "A Bader charge is not an oxidation state: in a salt it's usually smaller, and in an alloy it also counts how the atoms share the space.", "Our own script averages the atoms' charges, and gives any maximum of the density on a bond between two like atoms of a non-metal or metalloid to those atoms.", "The values leave out spin–orbit coupling.", "The remaining notes are on the crystal's structure and ground state.", "In our tests on compounds of Rh, Ir, Pd, Pt or Au with oxygen or a halogen, the gap in r²SCAN+rVV10 was typically 30 to 50% narrower than HSE06's, which may itself be too wide."], "values": {"mean_charges_e": {"Ba": 1.31, "Rh": -1.62, "As": -1.85, "I": -0.82}, "charges_of_unlike_sites_e": {"Ba1": 1.35, "Ba2": 1.29}, "mean_basin_volumes_Å3": {"Ba": 30.3, "Rh": 41.4, "As": 46.5, "I": 54.7}}, "structure": {"cell": {"a": 9.475, "c": 24.789}, "sites": [["Ba", "6c", 0, 0, 0.2643], ["Ba", "18h", 0.162, 0.838, 0.0667], ["Rh", "3a", 0, 0, 0], ["As", "9e", 0.5, 0, 0], ["I", "3b", 0, 0, 0.5], ["I", "9d", 0.5, 0, 0.5]], "relaxed_in": "r²SCAN+rVV10", "starting_structure": "a calculated one from the Alexandria database"}, "ground_state": {"method": "r²SCAN+rVV10", "program": "our DFT code", "energy_above_hull_meV_per_atom": 0, "magnetic_order": "none"}, "run_times": {"this_property": ["Our DFT code, r²SCAN+rVV10 single point with Bader charges (16 atoms, 4×4×4 k-mesh): 66 s on 4 vCPUs (Intel Xeon)."]}}